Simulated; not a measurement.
{"formula": "GaSbS3", "space_group": "Pnma", "property": "surface energy and band edges", "of": {"face": "(0 0 1)", "termination": "S, with Sb at 0.75 Å beneath it as cut"}, "method": {"name": "r²SCAN+rVV10 on a slab, with HSE06 for the band edges that are marked so", "program": "dft", "known_error": "In our tests on ten faces, ionisation energies were on average 0.4 eV off in HSE06 and 0.8 in r²SCAN, and up to 1.1 and 1.7 too low (MgO), and seven faces' affinities 0.3 and 0.4 eV off on average, and up to 0.9 and 1.2; the surface energy is untested."}, "notes": ["Layers, chains or molecules can stay where the learned potential left them, with forces under the limit, so the outer atoms' moves are unsure.", "The cut breaks no bond between nearest neighbours.", "The slab is bare and stoichiometric. A learned potential (PET-OMat) chose its cut and starting positions, from which r²SCAN+rVV10 relaxed it, with its middle held. A reconstruction may have been missed.", "The values leave out spin–orbit coupling.", "The remaining notes are on the crystal's structure and ground state.", "The gap in r²SCAN+rVV10 is typically 20 to 30% too narrow, by our tests."], "structure": {"cell": {"a": 9.093, "b": 3.841, "c": 13.016}, "sites": [["Ga", "4c", 0.0933, 0.25, 0.0738], ["Sb", "4c", 0.0237, 0.25, 0.6284], ["S", "4c", 0.0529, 0.25, 0.8974], ["S", "4c", 0.148, 0.25, 0.462], ["S", "4c", 0.277, 0.25, 0.1863]], "relaxed_in": "r²SCAN+rVV10", "starting_structure": "a guess, made by putting other elements into another crystal's structure, and relaxing or resizing it with learned potentials", "slab": {"atoms": 40, "thickness_A": 26.0, "surface_cell": {"a": 3.84, "b": 9.09, "gamma": 90.0}}}, "values": {"surface_energy_J_per_m2": 0.18, "cleavage_energy_meV_per_A2": 23.1, "ionisation_energy_eV": 5.84, "electron_affinity_eV": 4.2, "ionisation_energy_hse06_eV": 6.09, "electron_affinity_hse06_eV": 3.93, "gap_at_face_eV": 1.65, "tensile_surface_stress_averaged_over_directions_N_per_m": -0.1, "outer_atoms_move_out_from_slab_middle_A": {"S": -0.03}}, "ground_state": {"method": "r²SCAN+rVV10", "program": "dft", "energy_above_hull_meV_per_atom": 33, "magnetic_order": "none"}, "run_times": {"this_property": ["The learned potential PET-OMat, first guess at the structure, which DFT may not use (20 atoms): 14 s on 4 vCPUs (AMD EPYC).", "The learned potential PET-OMat, screening and relaxations of candidate slabs, 2 runs (at most 128 atoms): 1.7 min (1 face) and 5.2 min (13 faces) on 16 vCPUs.", "r²SCAN+rVV10 relaxation in a fixed cell, 6 runs (cell with vacuum): from 20 s (20 atoms, 10 k-points, 7 steps) to 2.0 min (120 atoms, 4 k-points, 7 steps) on 16 vCPUs, summing to 6.7 min.", "r²SCAN+rVV10 single point, 4 runs (20 atoms): from 12 s (8 k-points, cell with vacuum) to 16 s (18 k-points, cell with vacuum) on 4 vCPUs (AMD EPYC), summing to 56 s.", "r²SCAN+rVV10 single point, 7 runs (cell with vacuum): from 13 s (80 atoms, 2 k-points) to 1.8 min (120 atoms, 6 k-points) on 16 vCPUs, summing to 6.6 min.", "r²SCAN+rVV10 single point with band energies, 3 runs (cell with vacuum): from 27 s (40 atoms, 18 k-points, bands at 21 k-points) to 3.2 min (120 atoms, 6 k-points, bands at 14 k-points) on 16 vCPUs (AMD EPYC), summing to 6.4 min.", "r²SCAN+rVV10 single point with band energies, 2 runs (20 atoms, 24 k-points, bands at 1 k-point): 10 s each on 4 vCPUs (AMD EPYC).", "HSE06 single point with band energies (20 atoms, 24 k-points, bands at 2 k-points): 36 s on 16 vCPUs (AMD EPYC).", "HSE06 single point, 3 runs (cell with vacuum): from 32 s (20 atoms, 8 k-points) to 3.2 min (80 atoms, 2 k-points) on 16 vCPUs, summing to 6.8 min.", "Together these used 9.2 vCPU-hours.", "These runs were for 3 cuts of its faces together."]}}